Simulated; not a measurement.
{"formula": "TaSi2", "space_group": "P6_222", "property": "surface energy and work function", "of": {"face": "(1 0 -1 0)", "termination": "half a plane of Ta, with 2 Si at 0.65 Å beneath it as cut"}, "method": {"name": "r²SCAN on a slab", "program": "dft", "known_error": "In our r²SCAN tests, work functions were 0.2 eV too low on average and up to 0.7 (37 faces of 16 crystals), and five elements' mean surface energies within 21% of measurement; compounds' are untested."}, "notes": ["The surface stress is rough: in our test on one face of a metal, it went from 0.8 to 1.9 N/m with the mesh and the thickness.", "The cut leaves half of one plane on each side, and a face that ends in a whole plane can have very different values.", "The cut breaks 28.7 Ta–Si (2.60 to 2.83 Å), 22.3 Si–Si (2.55 to 2.83 Å) and 6.4 Ta–Ta (3.24 Å) bonds per nm², for the two new faces together.", "The slab is bare and stoichiometric. A learned potential (PET-OMat) chose its cut and starting positions, from which r²SCAN relaxed it. A reconstruction may have been missed, and no other thickness was tried.", "The values leave out spin–orbit coupling."], "values": {"surface_energy_J_per_m2": 2.4, "work_function_eV": 4.02, "tensile_surface_stress_averaged_over_directions_N_per_m": 1.0, "outer_atoms_move_out_from_slab_middle_A": {"Ta": -0.3}}, "measured": ["Measured on TaSi2 (P6422): work function 4.75 eV.", "Measured on TaSi2 (P6222): work function 4.71 eV (298 K)."], "structure": {"cell": {"a": 4.78, "c": 6.555}, "sites": [["Ta", "3c", 0.5, 0, 0], ["Si", "6i", 0.1583, 0.3166, 0]], "relaxed_in": "r²SCAN", "starting_structure": "a calculated one from the Materials Project", "slab": {"atoms": 54, "thickness_A": 12.4, "surface_cell": {"a": 4.78, "b": 13.11, "gamma": 90.0}}}, "ground_state": {"method": "r²SCAN", "program": "dft", "energy_above_hull_meV_per_atom": 0, "magnetic_order": "none"}, "notes_on_the_results": {"notes": ["Another cut of this face gives 2.42 J/m², as the mean of its two sides."]}, "run_times": {"this_property": ["The learned potential PET-OMat, screening and relaxations of candidate slabs, 4 runs (at most 112 atoms): from 34 s (1 face) to 2.2 min (14 faces) on 16 vCPUs, summing to 4.3 min.", "r²SCAN relaxation in a fixed cell, 5 runs (cell with vacuum): from 49 s (18 atoms, 64 k-points, 8 steps) to 7.8 min (54 atoms, 24 k-points, 7 steps) on 16 vCPUs, summing to 18 min.", "r²SCAN single point, 6 runs: from 28 s (18 atoms, 144 k-points, cell with vacuum) to 2.2 min (54 atoms, 60 k-points, cell with vacuum) on 16 vCPUs (AMD EPYC), summing to 6.2 min.", "r²SCAN single point, 3 runs (9 atoms): from 30 s (1,440 k-points) to 2.9 min (1,596 k-points) on 4 vCPUs (Intel Xeon), summing to 5.3 min.", "Together these used 7.9 vCPU-hours.", "These runs were for 5 cuts of its faces together."]}}